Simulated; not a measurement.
{"formula": "LuAu3", "space_group": "Pmmn", "property": "plasma frequency and Fermi velocity", "method": {"name": "r²SCAN", "program": "The DFT code and BoltzTraP2 26.3.1", "known_error": "In our tests on 28 metals, its plasma frequencies missed the measured ones by 13% in the median and were mostly too high, most of all in the magnets Fe and FeSn, at 1.7 and 2.6 times the measured."}, "notes": ["BoltzTraP2 interpolated the bands from 1520 irreducible k-points. The sums over the Fermi surface are at 300 K, without spin–orbit coupling. The plasma frequency is Drude's, unscreened. All electrons are taken to have one mean free path λ, which isn't calculated. Correlations that make electrons heavier are left out."], "caution": "The crystal's structure or ground state is in some doubt; see the notes after the results.", "values": {"plasma_frequency_eV": 5.33, "rms_fermi_velocity_1e5_m_per_s": 7.96, "resistivity_times_mean_free_path_1e-16_ohm_m2": 14.7, "lowest_plasma_frequency_eV": 4.8, "highest_plasma_frequency_eV": 5.59, "resistivity_times_mean_free_path_along_best_axis_1e-16_ohm_m2": 13.3, "resistivity_times_mean_free_path_along_worst_axis_1e-16_ohm_m2": 18.2}, "structure": {"origin_choice": 2, "cell": {"a": 4.955, "b": 6.046, "c": 5.081}, "sites": [["Lu", "2a", 0.25, 0.25, 0.1554], ["Au", "2b", 0.25, 0.75, 0.1626], ["Au", "4e", 0.25, 0.505, 0.6612]], "relaxed_in": "r²SCAN", "starting_structure": "a calculated one from the Materials Project"}, "ground_state": {"method": "r²SCAN", "program": "dft", "energy_above_hull_meV_per_atom": 0, "magnetic_order": "none"}, "notes_on_the_results": {"notes": ["The plasma frequency is 5.59 eV along a, 5.55 along b and 4.80 along c, with a root mean square of 5.33. On their own k-mesh, these sums have 0.33 states per eV and atom at the Fermi level.", "The resistivity times λ is 13.3 × 10⁻¹⁶ Ω m² along b, 13.6 along a and 18.2 along c, with a harmonic mean of 14.7.", "The remaining notes are on the crystal's structure and ground state.", "Learned potentials relaxed some other structures of this formula and put them higher, and DFT didn't calculate them, so one may still be lower."]}, "run_times": {"this_property": ["r²SCAN single point with band energies (8 atoms, 300 k-points, bands at 96 k-points): 26 s on 4 vCPUs (AMD EPYC).", "r²SCAN single point with band energies, 7 runs (8 atoms, 300 k-points): from 11 s (bands at 240 k-points) to 24 s (bands at 760 k-points) on 16 vCPUs (AMD EPYC), summing to 2.0 min.", "BoltzTraP2, band interpolation and Boltzmann transport, 4 runs (8 atoms): from 17 s (4 bands, 240 irreducible k-points) to 31 s (5 bands, 1,520 irreducible k-points) on 4 vCPUs (Intel Xeon), summing to 84 s.", "Together these used 40 vCPU-minutes."]}}